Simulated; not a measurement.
{"formula": "La3MnGa3", "space_group": "C2/m", "property": "relaxed structure and formation energy", "method": {"name": "r²SCAN", "program": "dft", "known_error": "On magnetic metals in our tests, it missed measured formation enthalpies by 0.08 eV per atom and volumes by 2% on average. Its competing phases and elements may have used any of our builds. Put on one zero, their energies agreed within 0.13 meV per atom in nine of ten, but about one magnetic run in fifty ended in another state."}, "notes": ["The hull is built from a list of measured and predicted phases of these elements, in the same method. Most of those were relaxed by a learned potential and then loosely by DFT, which in a few left the potential's cell as it was.", "In our tests the cohesive energies of 22 transition metals missed by 0.4 eV per atom on average, and a compound carries its elements' errors in proportion.", "The states at the Fermi level are averaged over about 0.1 eV.", "A label such as La1 counts that element's sites, in the structure's order.", "Our list of phases has no other structure of this formula, so none was compared.", "r²SCAN can give a metal moments that are too large, or that the real one lacks, and can choose the wrong order."], "caution": "Some of these results are doubtful; see the notes after them.", "structure": {"cell": {"a": 11.33, "b": 4.593, "c": 14.919, "beta": 111.18}, "sites": [["La", "4i", 0.0301, 0, 0.3796], ["La", "4i", 0.0969, 0, 0.9182], ["La", "4i", 0.2546, 0, 0.2269], ["Mn", "4i", 0.2552, 0, 0.5896], ["Ga", "4i", 0.3728, 0, 0.459], ["Ga", "4i", 0.3928, 0, 0.9261], ["Ga", "4i", 0.4404, 0, 0.7648]], "relaxed_in": "r²SCAN", "before_relaxation": {"source": "a guess, made by putting other elements into a known structure and scaling its cell", "space_group": "C2/m", "cell": {"a": 11.476, "b": 4.159, "c": 15.606, "beta": 107.65}, "sites": [["La", "4i", 0.0274, 0, 0.3827], ["La", "4i", 0.1142, 0, 0.9226], ["La", "4i", 0.2389, 0, 0.2423], ["Mn", "4i", 0.2734, 0, 0.6209], ["Ga", "4i", 0.354, 0, 0.4628], ["Ga", "4i", 0.389, 0, 0.9237], ["Ga", "4i", 0.4812, 0, 0.7703]]}}, "values": {"formation_energy_eV_per_atom": -0.576, "energy_above_hull_meV_per_atom": 19, "cohesive_energy_eV_per_atom": 3.94, "band_gap_eV": 0.0, "states_at_fermi_level_per_eV_per_atom": 0.66, "unenhanced_sommerfeld_coefficient_mJ_per_K2_per_mol_of_atoms": 1.55, "density_g_per_cm3": 6.25, "volume_Å3_per_atom": 25.85, "magnetic_order": "antiferromagnetic", "kind_of_order_is_decided_in_this_method": true, "net_moment_μB_per_formula_unit": 0.0, "dimensions_of_bonding": 3, "is_polar": false, "nearest_neighbours_Å": {"Ga–Ga": 2.63, "Mn–Ga": 2.67, "La–Ga": 3.22}, "neighbours": {"La1": "7 Ga at 3.22 to 3.63 Å, 4 Mn (1 at 3.25, 2 at 3.26 and 1 at 3.42 Å) and 4 La (2 at 3.88, 1 at 3.89 and 1 at 3.98 Å)", "La2": "7 Ga at 3.24 to 3.31 Å and 4 La (1 at 3.78, 1 at 3.83 and 2 at 3.93 Å)", "La3": "6 Ga at 3.22 to 3.41 Å, 2 Mn at 3.61 Å and 6 La at 3.78 to 3.98 Å", "Mn": "4 Ga (2 at 2.67, 1 at 2.70 and 1 at 2.73 Å), 6 La at 3.25 to 3.61 Å and 2 Mn at 3.49 Å", "Ga1": "3 Mn (2 at 2.67 and 1 at 2.73 Å), 1 Ga at 2.69 Å and 5 La (2 at 3.22, 1 at 3.23 and 2 at 3.37 Å)", "Ga2": "2 Ga at 2.63 and 2.65 Å (109° apart) and 7 La (4 at 3.24, 2 at 3.29 and 1 at 3.31 Å)", "Ga3": "1 Ga at 2.65 Å, 1 Mn at 2.70 Å (Ga–Ga–Mn 123°) and 7 La at 3.22 to 3.41 Å"}, "lowest_mixture_of_other_formulas": [{"formula": "LaGa", "space_group": "Cmcm", "share_of_atoms": 0.571, "formation_energy_eV_per_atom": -0.69, "structure_is_from": "the Materials Project"}, {"formula": "LaMnGa", "space_group": "P4/nmm", "share_of_atoms": 0.429, "formation_energy_eV_per_atom": -0.467, "structure_is_from": "our own calculations"}], "energy_above_that_mixture_meV_per_atom": 19}, "notes_on_the_results": {"notes": ["DFT reaches this structure both by itself and after a learned potential has taken the relaxation's first steps. No distortion of lower symmetry was looked for, except any that an order of spins or orbitals brings, so the crystal may be unstable against one.", "The crystal's relaxation moved far from the starting structure.", "The formation energy is relative to double hcp La, antiferromagnetic δ-Mn (lower in r²SCAN than its usual form) and α-Ga.", "Against the structure on which the magnetic orders were first compared, the lowest one's relaxation strains the crystal by up to 1.6% and shifts atoms by up to 0.09 Å."]}, "run_times": {"relaxation_and_ground_state": ["The learned potential PET-OMat, first guess at the structure, which DFT may not use (14 atoms): 11 s on 4 vCPUs (AMD EPYC).", "r²SCAN single point, 2 runs (14 atoms, 36 k-points, spin-polarised): 28 to 57 s each on 4 vCPUs (AMD EPYC).", "r²SCAN single point, 28 runs (spin-polarised): from 13 s (14 atoms, 108 k-points, light settings) to 4.6 min (14 atoms, 384 k-points) on 16 vCPUs (AMD EPYC), summing to 23 min.", "r²SCAN relaxation, 6 runs (spin-polarised): from 19 s (14 atoms, 48 k-points, 2 steps) to 1.9 min (28 atoms, 60 k-points, 6 steps) on 16 vCPUs (AMD EPYC), summing to 7.0 min.", "r²SCAN single point with band energies (28 atoms, 192 k-points, bands at 96 k-points, spin-polarised): 3.0 min on 16 vCPUs (AMD EPYC).", "Together these used 9.0 vCPU-hours."]}}